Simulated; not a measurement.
{"formula": "Mn(NH3)2Cl2", "space_group": "C2/m", "property": "electric field gradients and quadrupole couplings", "method": {"name": "r²SCAN+U+rVV10 (U = 1.7 eV on Mn)", "program": "dft", "known_error": "In our tests on 74 crystals, none a known magnet or with a U, 83 quadrupole couplings lay typically 10% from the measured ones, but small ones can be far off, and in four salts with nearly degenerate d orbitals Fe's Mössbauer splittings were mostly 1.6 to 3 times too large."}, "notes": ["The gradients are for atoms at rest. Vzz is the tensor's principal value of largest size. A coupling is the size of eQVzz/h, for the isotope's tabulated quadrupole moment Q (Stone, IAEA, INDC(NDS)-0833, 2021). A site's number counts its element's sites in the structure's order.", "The gradients are those of the magnetic state, whose order, uneven filling of the orbitals or slight distortion can give a site a gradient or an asymmetry that the structure's symmetry forbids. Where it makes a site's atoms differ, the largest is given. An NQR line leaves out the hyperfine field of that order, which would split it.", "Our tests had no ²H, and no ¹⁴N in a molecule. Where water or a CH₃, NH₃ or NH₄ group turns, a measured coupling is an average, and can be far smaller.", "The remaining notes are on the crystal's structure and ground state.", "In our tests on oxides of divalent Mn or Ni, the gap in r²SCAN with a U was mostly too narrow, by up to 1.8 eV.", "r²SCAN+U+rVV10 can choose the wrong magnetic order, or give one to a crystal that really has none."], "structure": {"cell": {"a": 8.111, "b": 8.037, "c": 3.802, "beta": 90.69}, "sites": [["Mn", "2a", 0, 0, 0], ["N", "4i", 0.2697, 0, 0.0086], ["H", "4i", 0.3206, 0, 0.7656], ["H", "8j", 0.1822, 0.3986, 0.8651], ["Cl", "4h", 0, 0.2213, 0.5]], "relaxed_in": "r²SCAN+U+rVV10 (U = 1.7 eV on Mn)", "starting_structure": "a calculated one from the Materials Project"}, "values": {"sites": {"Mn": {"Vzz_1e21_V_per_m2": -8.51, "asymmetry": 0.13, "isotope": "55Mn", "quadrupole_coupling_size_MHz": 67.9, "highest_NQR_line_MHz": 20.3}, "N": {"Vzz_1e21_V_per_m2": -5.9, "asymmetry": 0.06, "isotope": "14N", "quadrupole_coupling_size_MHz": 2.92, "highest_NQR_line_MHz": 2.23}, "H1": {"Vzz_1e21_V_per_m2": 3.62, "asymmetry": 0.07, "isotope": "2H", "quadrupole_coupling_size_MHz": 0.25, "highest_NQR_line_MHz": 0.192}, "H2": {"Vzz_1e21_V_per_m2": 3.39, "asymmetry": 0.09, "isotope": "2H", "quadrupole_coupling_size_MHz": 0.234, "highest_NQR_line_MHz": 0.181}, "Cl": {"Vzz_1e21_V_per_m2": -4.8, "asymmetry": 0.3, "Vzz_axis": "at 57° to the line to its nearest atom, an H", "isotope": "35Cl", "quadrupole_coupling_size_MHz": 9.47, "highest_NQR_line_MHz": 4.81}}}, "ground_state": {"method": "r²SCAN+U+rVV10", "program": "dft", "energy_above_hull_meV_per_atom": 0, "magnetic_order": "antiferromagnetic"}, "notes_on_the_results": {"notes": ["By Löwdin's projections, Cl's p orbital along the axis of Vzz holds 1.94 electrons, and the two across it 1.88 each on average. These counts move charge from anions to cations, so they compare only between sites with like neighbours, and to about 0.03 electron. In our tests an imbalance of under 0.2 electron followed the gradient poorly.", "The remaining notes are on the crystal's structure and ground state.", "The crystal's relaxation began in space group C2 with 11 atoms in the primitive cell, and ended within 0.03 Å of the higher symmetry of space group C2/m."]}, "run_times": {"this_property": ["r²SCAN+U+rVV10 single point with electric field gradients (22 atoms, 150 k-points, spin-polarised): 16 s on 16 vCPUs (Intel Xeon).", "r²SCAN+U+rVV10 single point (22 atoms, 150 k-points, spin-polarised): 16 s on 16 vCPUs (Intel Xeon).", "Together these used 8.5 vCPU-minutes."]}}